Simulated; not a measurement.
{"formula": "TiPd2Pt", "space_group": "Amm2", "property": "optical response and colour of a metal", "method": {"name": "r²SCAN", "program": "dft", "known_error": "In our tests on 21 metals, its reflectance near 633 nm missed the measured one by 4 percentage points in the median, but by 19 to 28 in copper, TiN and AuAl₂, and in an earlier test by 38 in VN."}, "notes": ["The spectrum is that of independent particles, without local fields or spin–orbit coupling. The free electrons' damping isn't calculated, but taken as 0.1 eV. The transitions between bands are smeared by 0.1 eV, and their lifetimes, which would smooth peaks and dips, are left out.", "A reflectance is a flat surface's at normal incidence, and the colour is that of its mirror reflection in daylight. They and ε are means over polarisations. The film is free-standing and has that mean ε, and the sunlight is AM1.5G. The sphere is far smaller than the wavelength, and a value for a range is a mean over photon energy.", "The lowest plasmon is taken as the first energy at which ε₁ rises through zero with an ε₂ under 2, or under 5 if that zero is sharp. The strongest peak of energy loss can lie far higher. Over 8 eV ε₁ often grazes zero, so the plasmon can be many eV wide, and another zero could have counted. Its energy hasn't been tested against measurement."], "structure": {"cell": {"a": 4.48, "b": 5.544, "c": 9.57}, "sites": [["Ti", "2a", 0, 0, 0], ["Ti", "2b", 0.5, 0, 0.3288], ["Pd", "2a", 0, 0, 0.4972], ["Pd", "2b", 0.5, 0, 0.8302], ["Pd", "4d", 0, 0.2492, 0.2491], ["Pt", "4e", 0.5, 0.2494, 0.0793]], "relaxed_in": "r²SCAN", "starting_structure": "a calculated one from the Alexandria database"}, "values": {"unscreened_plasma_energy_of_free_electrons_eV": 2.49, "polarisation_of_plasmon_and_onset": "none, as they are those of the mean ε", "lowest_plasmon_eV": 23.24, "interband_onset_eV": null, "reflectance_percent": {"450 nm": 62, "550 nm": 61, "633 nm": 63, "650 nm": 63}, "permittivity_at_633_nm": {"ε1": 5.8, "ε2": 43}, "interband_ε2": {"0.5 eV": 23, "0.75 eV": 24, "1 eV": 32, "1.25 eV": 41, "1.5 eV": 45, "2 eV": 41, "3 eV": 29, "5 eV": 6.8}, "colour_CIELAB": {"L*": 83, "a*": 1, "b*": -1, "C*": 2}, "sunlight_absorbed_by_an_opaque_piece_percent": 39, "daylight_through_a_10_nm_film_percent": 11, "width_of_hyperbolic_range_eV": 0.0, "absorption_of_a_small_sphere_in_water_um2_per_um3": {"400 to 700 nm": 7.6, "700 to 1350 nm": 2.1}, "mean_interband_ε2_from_800_to_2500_nm": 33}, "ground_state": {"method": "r²SCAN", "program": "dft", "energy_above_hull_meV_per_atom": 15, "magnetic_order": "none"}, "notes_on_the_results": {"notes": ["The free electrons' plasma energy is 2.49 eV (2.5 along a, 2.5 along b and 2.4 along c). The mean ε₁ first rises through zero at 0.32 eV, but with an ε₂ of 50 that is too damped to count as a plasmon. The lowest zero that is sharp, or has little loss, is the plasmon at 23.24 eV.", "Up to 8 eV, the mean ε₂ of the transitions between bands has a local peak of 49 at 1.7 eV. It is already over 1 at 0.3 eV, the lowest energy that is looked at, so no onset is given. A clear window, in which it stays under 1 just above the plasmon, is looked for only where the plasmon lies under 5 eV.", "At 633 nm, depending on the polarisation, it reflects 61% along a, 64% along b and 65% along c, a contrast of 4 points.", "The absorption of a small sphere of it in water has no strong, clear peak between 0.5 and 5 eV, but rises to 74 μm² per μm³ by 5 eV. The sphere's plasmon needs ε₁ near −3.5 and a small ε₂.", "From 2.39 eV to 2.78 eV, ε₁ is negative for one polarisation and positive for another. But to count as hyperbolic it has to be larger in size than ε₂ in both, and no such range is 0.05 eV wide. Within that stretch it comes nearest at 2.47 eV, where ε is 2.8 + 32i along a, −1.5 + 35i along b and −3.2 + 37i along c."]}, "run_times": {"this_property": ["r²SCAN single point with independent-particle optics (8 atoms, 504 k-points, 252-point k-mesh for the optics, 144 bands, k·p interpolation between the k-points): 2.4 min on 4 vCPUs (AMD EPYC)."]}}